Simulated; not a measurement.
{"formula": "SrGeN", "space_group": "P4/nmm", "property": "orbital make-up of the electronic states", "method": {"name": "r²SCAN, with Löwdin's projections of the states", "program": "our DFT code", "known_error": "In our tests on 61 crystals, our DFT code and VASP agreed within 0.05 eV on a centre and 1 point on a share nine times in ten, but another choice of orbitals often changes a share by 10 to 60% of itself, and typically moves a centre by 0.1 eV, or by 0.3 for an early metal's d and 0.7 for a metal's p."}, "notes": ["Our DFT code projects the states on free atoms' orbitals, made orthogonal by Löwdin's method, and our own script averages over energy, so counts and shares are approximate.", "A shell's centre is the mean energy of the middle 80% of its filled states, over all its element's atoms, and its marks are the means around their 10% and 90% points. Its count includes its share of the bonds, so a formally empty shell has one too.", "What a shell has below the lowest energy that is counted, as in the 2s bands of N, O and F, is left out, so its count can be short.", "Energies are from the Fermi level, and states are counted down to −12 eV, or −17 for Ge 4s. A shell may have gaps between its marks, so its centre is a mean and needn't be a level. Weight in a distant band can pull a mark far out, and the centre too.", "Densities of states are of both spins, and are converged to about 5%, except beside narrow peaks and in dips. Those at the Fermi level are averaged over about 0.1 eV, so beside a steep edge they take in its tail.", "The rest of the states lies in shells that aren't named, such as most elements' outer s, or in no orbital, as between the atoms. Most metals' empty p shells aren't projected on, so their neighbours' counts and shares take in part of that weight.", "The empty d shell of Sr is projected on for the shares, and not for the counts.", "The d shell of Sr is wide enough to take in part of the neighbours' states, so its weight at the Fermi level can be too high."], "structure": {"origin_choice": 2, "cell": {"a": 3.874, "c": 7.436}, "sites": [["Sr", "2c", 0.25, 0.25, 0.1643], ["Ge", "2c", 0.25, 0.25, 0.5737], ["N", "2c", 0.25, 0.25, 0.8185]], "relaxed_in": "r²SCAN", "starting_structure": "a calculated one, made by putting other elements into a structure from the Materials Project or the Crystallography Open Database and relaxing it with the learned potential PET-OMat"}, "values": {"filled_shells": {"Ge 4s": {"electrons_per_atom": 1.5, "centre_eV": -8.21, "lower_mark_eV": -14.2, "upper_mark_eV": -2.9}, "Ge 4p": {"electrons_per_atom": 2.3, "centre_eV": -3.67, "lower_mark_eV": -7.9, "upper_mark_eV": -0.8}, "N 2p": {"electrons_per_atom": 4.5, "centre_eV": -3.11, "lower_mark_eV": -5.2, "upper_mark_eV": -1.6}}, "states_at_the_fermi_level_per_eV_per_atom": 0.2, "mean_states_per_eV_per_atom_in_ranges_from_the_fermi_level": {"−1.5 to 0 eV": 0.22, "−0.3 to 0 eV": 0.21, "0 to 0.3 eV": 0.19, "0 to 1.5 eV": 0.16}, "shares_at_the_fermi_level_percent": {"Ge 4p": 50, "N 2p": 28, "Sr 4d": 12, "Ge 4s": 6, "the rest": 4}, "states_at_the_fermi_level_per_eV_per_atom_of_its_element": {"Sr 4d": 0.075, "Ge 4s": 0.036, "Ge 4p": 0.31, "N 2p": 0.17}}, "ground_state": {"method": "r²SCAN", "program": "our DFT code", "energy_above_hull_meV_per_atom": 56, "magnetic_order": "none"}, "notes_on_the_results": {"notes": ["Within 1.5 eV of the Fermi level the density of states, per eV and atom and averaged over about 0.1 eV, is highest (0.27) at −1.10 eV. It stays above half of that from −1.63 to +0.53 eV, which reaches beyond those 1.5 eV. Within 1.5 eV of the Fermi level it is lowest (0.13) at +0.75 eV."]}, "run_times": {"this_property": ["Our DFT code, r²SCAN single point with density of states, 2 runs (6 atoms, 405 k-points, 2,601-point k-mesh for the density of states): 18 to 21 s each on 4 vCPUs (Intel Xeon).", "Of these, the runs added for the analysis of the shells (methods run: r²SCAN) used 84 vCPU-seconds.", "Of these, the runs added for the analysis of the Fermi level (methods run: r²SCAN) used 72 vCPU-seconds.", "A calculation may also rest on runs that weren't added for it."]}}